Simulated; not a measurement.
{"property": "adsorption energy", "adsorbate": "Hf(NEtMe)4", "adsorbate_name": "tetrakis(ethylmethylamido)hafnium", "adsorbate_formula": "C12H32HfN4", "surface": "bare CoSi₂(111), ending in a Si–Co–Si trilayer", "series": ["Adsorption of compounds of Hf on bare CoSi₂(111), ending in a Si–Co–Si trilayer, changing the ligands", "Adsorption of Hf(NEtMe)4 on bare silicides and aluminides, changing the compound"], "definition": "The energy of the slab with one adsorbate, less those of the relaxed clean slab and the free adsorbate, so that a negative one means binding. It has no zero-point, thermal or spin–orbit term.", "method": "Plane-wave PAW DFT, with a dipole correction and Gaussian smearing of 0.2 eV, extrapolated to none. r²SCAN+rVV10 relaxed the slabs at a cutoff of 570 eV with a shifted 3×3 mesh. rev-vdW-DF2 and vdW-DF2 each relaxed the lowest structure and its references again, with no search of its own (so a looser form may be lower in it) and with the slab scaled to its own lattice, at 510 eV (570 for vdW-DF2). The free adsorbate is in a box, at Γ with 0.01 eV of smearing, relaxed from a conformer that the learned potential OrbMol chose. The DFT code's cutoffs are the middle of a smooth edge, and its single points have its search for lower electronic states. The slab's runs have no spin.", "slab": "The slab was cut from the bulk crystal, with 3 Si–Co–Si trilayers. The lowest is held at the bulk's places. Its cell has 54 Si and 27 Co, and one adsorbate on one side, which is 0.91 per nm².", "search": "The learned potential PET-MAD with D3 and another learned potential proposed poses from 240 starts and 48 further moves. DFT took a few steps in 9 trials, and went on to relax 1. The search was for the whole molecule, and didn't look for its reactions, whose products may lie much lower. Starts were put in contact, so a barrier may lie between the gas and a structure here.", "known_errors": "This sort of face wasn't checked against measurements. On others r²SCAN+rVV10 mostly bound small adsorbates too strongly, with mean errors of 23% for atoms, radicals and CO on bare metals, 31% for other molecules there and 41% on bare conducting compounds. Against the RPA on its own structures, on Cu, Ru, Mo and TiN, r²SCAN+rVV10 bound molecules more strongly by 0.42 eV on average (44%, in 38 cases), and atoms and radicals by 0.45 eV (12%, in 17). rev-vdW-DF2 did so by 21% and 13%. In 70 random cases, two searches that were at least as thorough as this one differed by over 0.05 eV in five (by up to 1.2 eV, or about 50%), and in a sixth only one of them found a minimum with the molecule whole. So a lower structure is missed in a few per cent or more. In 25 cases, 1.3 to 2 times the area moved the energy by 0.02 eV on average (1%), and 0.19 at most. On ten metallic faces two more held layers moved CO's and O's energies by 0.06 eV on average (2%), and by 0.13 at most.", "adsorption_energy_eV": {"r²SCAN+rVV10": -3.65, "rev-vdW-DF2": -3.08, "vdW-DF2": -1.0}, "agreement": "The 3 functionals agree on the sign. They span 2.65 eV, or 73% of r²SCAN+rVV10's value.", "log10_of_the_desorption_rate_per_s": {"about": "Only an estimate, which takes the binding energy for the barrier. Its prefactor of 1e16 per second is assumed, and could be off by two or three powers of ten. Each 0.1 eV of error in the energy is about another, and r²SCAN+rVV10 mostly binds too strongly, so the true rate is probably higher, and may lie outside the range. A reaction may come first.", "150 °C": {"r²SCAN+rVV10": -27, "range_over_the_functionals": [-27, 4]}, "300 °C": {"r²SCAN+rVV10": -16, "range_over_the_functionals": [-16, 7]}}, "in_r²SCAN+rVV10": {"geometry": {"about": "A bond here is a distance within 0.4 Å of the sum of two covalent radii, or 0.3 Å with H.", "binding": "3 of its N are each bonded to 1 Si of the surface; its Hf is bonded to 3 Co of the surface.", "bonds_to_the_surface": {"adsorbate N (which had bonds to 2 C and 1 Hf) to surface Si": {"ang": [1.87, 1.88, 1.89], "bond_index_ICOBI": [0.62, 0.61, 0.6]}, "adsorbate Hf (which had bonds to 4 N) to surface Co": {"ang": [3.23, 3.25, 3.29], "bond_index_ICOBI": [0.18, 0.18, 0.16]}}, "height_of_its_lowest_Hf_over_the_outermost_Si_ang": 1.91, "its_most_changed_bonds_free_and_adsorbed_ang": {"Hf–N": [[2.047, 2.315], [2.038, 2.292], [2.05, 2.276], [2.032, 2.091]], "C–N": [[1.452, 1.502], [1.451, 1.501], [1.45, 1.491], [1.451, 1.481]], "C–H": [[1.103, 1.089], [1.101, 1.087], [1.1, 1.087], [1.102, 1.09]]}, "largest_move_in_the_slab_but_for_H_ang": {"Si": 0.18}, "shortest_distance_to_its_periodic_images_ang": 2.36}, "parts_of_the_energy_eV": {"straining_the_slab": 0.27, "straining_the_adsorbate": 3.59, "between_its_periodic_images_without_the_slab": -0.12, "joining_the_two_in_those_shapes": -7.39}, "rVV10's_term_within_the_whole_eV": -1.48, "bader_charges_e": {"net_on_the_adsorbate's_atoms": -0.7, "at_its_closest_bonds_before_and_after": {"adsorbate N (which had bonds to 2 C and 1 Hf)": [-1.27, -1.47], "surface Si": [0.41, 0.89], "adsorbate Hf (which had bonds to 4 N)": [2.41, 2.22], "surface Co": [-1.02, -1.09]}}, "dipole_of_the_free_adsorbate_debye": 0.35, "work_function_clean_and_covered_eV": [5.33, 3.24], "d_band_centre_of_the_clean_site_from_the_fermi_level_eV": {"Co": -1.28}, "structure": {"about": "In Å, from the slab's nearest atom, with z along the outward normal.", "cell_ang": [[11.259, 0.0, 0.0], [-5.629, 9.75, 0.0], [0.0, 0.0, 32.0]], "adsorbate": ["Hf 0.01 2.23 1.79", "C -0.79 -2.26 2.91", "C -1.15 -0.86 2.42", "N -0.01 -0.06 1.87", "C 1.26 -0.42 2.53", "H -0.26 -2.83 2.15", "H -0.20 -2.24 3.82", "H -1.73 -2.79 3.13", "H -1.61 -0.33 3.25", "H -1.91 -0.93 1.64", "H 2.05 0.27 2.22", "H 1.15 -0.37 3.61", "H 1.59 -1.43 2.24", "C 1.80 1.52 5.69", "C 1.13 2.64 4.90", "N 0.18 2.21 3.88", "C -0.97 1.63 4.55", "H 2.42 0.89 5.04", "H 1.08 0.88 6.21", "H 2.46 1.95 6.45", "H 0.60 3.29 5.61", "H 1.91 3.25 4.46", "H -0.73 0.70 5.08", "H -1.77 1.41 3.86", "H -1.38 2.33 5.30", "C 4.19 3.69 3.03", "C 3.16 2.76 2.43", "N 1.94 3.43 1.86", "C 1.67 4.77 2.41", "H 3.84 4.20 3.93", "H 4.51 4.45 2.31", "H 5.07 3.10 3.29", "H 3.63 2.19 1.62", "H 2.85 2.03 3.18", "H 0.70 5.11 2.06", "H 2.41 5.50 2.05", "H 1.67 4.77 3.50", "C -1.70 4.94 3.93", "C -2.01 4.79 2.45", "N -1.98 3.40 1.91", "C -3.17 2.70 2.44", "H -1.69 6.01 4.17", "H -0.72 4.53 4.18", "H -2.45 4.47 4.56", "H -1.31 5.39 1.86", "H -3.00 5.20 2.23", "H -3.17 1.65 2.13", "H -4.08 3.16 2.03", "H -3.21 2.77 3.53"], "nearest_atoms_of_the_slab": ["Si 0.00 0.00 0.00", "Si 1.90 3.38 -0.02", "Si -1.95 3.37 0.02", "Si -0.02 6.60 -0.14", "Si 3.73 0.08 -0.11", "Si -3.78 0.08 -0.11", "Si -5.64 3.34 -0.23", "Si 3.73 6.57 -0.25", "Si -3.78 6.58 -0.21", "Co -0.03 4.36 -0.72", "Co 1.80 1.20 -0.69", "Co -0.02 -2.10 -0.86", "Si 3.71 2.22 -1.51", "Co -1.84 1.19 -0.68", "Co -3.77 4.42 -0.84", "Si -1.90 -0.96 -1.51", "Co -3.77 -2.08 -0.76", "Co 5.61 1.17 -0.74", "Co 3.74 4.41 -0.86", "Si -0.02 2.25 -1.54", "Si -1.87 5.49 -1.51", "Co -1.90 7.67 -0.75", "Si 1.82 5.48 -1.52", "Si -3.73 2.22 -1.51", "Si 1.86 -0.96 -1.51"]}}, "as_the_other_functionals_relaxed_it": {"rev-vdW-DF2": {"lattice_longer_by_percent": 0.8, "bond_from_its_N_to_Si_ang": 1.89}, "vdW-DF2": {"lattice_longer_by_percent": 3.1, "binding": "3 of its N are each bonded to 1 Si of the surface; its Hf is bonded to 2 Co of the surface.", "bond_from_its_N_to_Si_ang": 1.92}}, "orbital_levels_from_the_vacuum_eV": {"about": "An empty level within 1.2 eV of the vacuum is left out.", "r²SCAN+rVV10": {"free_adsorbate": {"highest_filled": -4.68}}}, "runs_below": "They are those on the slab with its adsorbate, and any that ran out of memory. The references' had like inputs, and are left out with their warnings. The first steps were stopped after six on purpose, which the DFT code can call a failure.", "run_times": ["relaxations with a learned potential, and not DFT (130 atoms): 71 s on one shared H100.", "search for poses with the learned potential PET-MAD-S 1.6.0 and D3 (130 atoms): 3,621 s on 16 vCPUs (Intel Xeon).", "r²SCAN+rVV10 first steps from several poses in the DFT code, 3 runs (130 atoms): 570 to 6,497 s each on 8 vCPUs (AMD EPYC, Intel Xeon).", "r²SCAN+rVV10 relaxation (130 atoms): 156 s on 8 vCPUs (AMD EPYC).", "run in the DFT code that needed more memory, 2 runs: 513 to 632 s each on 8 vCPUs (AMD EPYC, Intel Xeon).", "r²SCAN+rVV10 single point (130 atoms): 648 s on 16 vCPUs (Intel Xeon).", "rev-vdW-DF2 relaxation (130 atoms): 1,693 s on 8 vCPUs (Intel Xeon).", "rev-vdW-DF2 single point (130 atoms): 123 s on 8 vCPUs (AMD EPYC).", "vdW-DF2 relaxation (130 atoms): 1,047 s on 16 vCPUs (Intel Xeon).", "vdW-DF2 single point (130 atoms): 139 s on 8 vCPUs (AMD EPYC)."]}